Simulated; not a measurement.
{"formula": "CsRbSiSeS2", "space_group": "C2/m", "property": "spin–orbit splittings at the band edges", "method": {"name": "r²SCAN with spin–orbit coupling", "program": "dft", "known_error": "In our tests on 11 semiconductors with no atom heavier than tellurium, r²SCAN's split-off energies were typically 5% under the measured ones (in Carrier and Wei, arXiv:cond-mat/0403409), while its gaps are usually too narrow, and its spin splittings have had only one test against measurement (Sakano et al., arXiv:1205.3005)."}, "notes": ["The bands, and so the gap, were made self-consistent with spin–orbit coupling, with no atom moved.", "The crystal has an inversion, which with time reversal keeps every level twofold, so no band's spins are split.", "Coordinates of k are in the reciprocal axes of the conventional cell.", "The remaining notes are on the crystal's structure and ground state.", "The gap in r²SCAN+rVV10 is typically 20 to 30% too narrow, by our tests."], "values": {"r²SCAN_gap_without_the_coupling_eV": 3.04, "r²SCAN_gap_with_the_coupling_eV": 3.03, "valence_top_at": "Γ", "conduction_bottom_at": "near k = (1, 0, −0.5)", "valence_spin_splitting_meV": 0, "valence_spin_splitting_coefficient_α_eV_Å": 0, "conduction_spin_splitting_meV": 0, "conduction_spin_splitting_coefficient_α_eV_Å": 0}, "structure": {"cell": {"a": 13.778, "b": 7.08, "c": 9.968, "beta": 127.37}, "sites": [["Cs", "4i", 0.1979, 0, 0.8083], ["Rb", "4i", 0.4163, 0, 0.6492], ["Si", "4i", 0.1143, 0, 0.1795], ["Se", "4i", 0.2981, 0, 0.2388], ["S", "4g", 0, 0.2285, 0], ["S", "4i", 0.1133, 0, 0.3859]], "relaxed_in": "r²SCAN+rVV10", "starting_structure": "a calculated one from the Open Quantum Materials Database"}, "ground_state": {"method": "r²SCAN+rVV10", "program": "dft", "energy_above_hull_meV_per_atom": 5, "magnetic_order": "none"}, "notes_on_the_results": {"notes": ["Without the coupling, neither edge is a threefold level that lies clear of the other bands, so no split-off energy is given."]}, "run_times": {"this_property": ["r²SCAN single point, 2 runs (12 atoms): 21 s (30 k-points) and 28 s (108 k-points) on 4 vCPUs (Intel Xeon).", "r²SCAN single point with band energies (12 atoms, 30 k-points, bands at 62 k-points): 11 s on 16 vCPUs (Intel Xeon).", "r²SCAN single point with band energies (12 atoms, 30 k-points, bands at 21 k-points): 21 s on 4 vCPUs (Intel Xeon).", "r²SCAN+SOC single point with band energies (12 atoms, 30 k-points, with a search for the band edges over many further k-points): 30 s on 16 vCPUs (Intel Xeon).", "Together these used 16 vCPU-minutes."]}}